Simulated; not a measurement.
{"defect": "a vacancy of O", "passivant": "S", "place": "1.8 Å into the amorphous SiO₂ from interface 1, monolayer MoS₂ under amorphous SiO₂", "stack": "amorphous SiO₂ on monolayer MoS₂", "series": ["the passivants of one O vacancy (at O149, a vacancy of O) in a stack of amorphous SiO₂ on monolayer MoS₂, by the passivant"], "model": "The clean cell has 183 atoms and is 12.7 × 11.0 Å in the plane. It repeats 6 Å of monolayer MoS₂ and 16 Å of amorphous SiO₂, with no vacuum. The periodic stack alternates unstrained monolayer MoS₂ with amorphous SiO₂, whose outermost O atoms are 14 Å apart, across van der Waals gaps. The oxide's faces have 2.9 hydroxyl groups per nm². The oxide was melted and quenched alone, between flat walls, on the learned potential NEP89, and then annealed on the learned potential PET-MAD, while a restraint kept the film from polarising along the normal. This one was chosen from 8 that r²SCAN+rVV10 relaxed, by their energies, gaps, built-in fields and odd coordinations. r²SCAN+rVV10 aged it by keeping whichever of 84 local disturbances lowered it, and relaxed its atoms and its period. It is one model of many possible local structures.", "method": "Plane-wave PAW DFT in our DFT code, with waves that fade out about a cutoff of 510 eV and end at 561, the one k-point (¼, ¼, ¼) and 0.01 eV of Gaussian smearing. The meta-GGA r²SCAN and the screened hybrid HSE06 each relaxed all the atoms, at a fixed lattice. In this stack r²SCAN has rVV10 and HSE06 has D3(BJ), and the others have no dispersion. In the model that corrects for periodic images, the sheet has its bulk crystal's permittivities over one layer's spacing, and a further 0.6 Å of vacuum, with smoothed edges, parts it from the insulator on each side. That width was fitted to the far atoms' potentials in 58 charged states of such stacks with glasses, and in five with h-BN. The learned potential PET-MAD, which knows no charge, relaxed 48 starts of the bare defect and 44 with the passivant, and proposed their forms. Rough neutral single points, and then the relaxed states' orbitals, suggested which charges could be stable with the Fermi level between about -1.6 and 3.7 eV on HSE06's scale below. No charge past ±4 was tried, nor past ±2 in a cell that differs from the clean one only by an O atom or an added H. This case is an exception, as its search went on to +6. r²SCAN relaxed the likeliest forms, and any that were built by rule, with the charge +2, +1 or 0 when bare and +6, +4, +3, +2, +1 or 0 with the passivant. In each charge that the bare defect or the passivated one held, it also relaxed any new form among the lowest two that another learned potential found from those forms and 32 or more distortions. For the bare and the passivated defect that search had two rounds, whose starts and forms are counted together, repeats included. The second had more and other distortions, and handed up to twice as many forms to r²SCAN. There were also starts with the guest bonded to nearby O atoms, as nitrite, sulfite or selenite, and with any H of its own as a proton beside it. HSE06 relaxed the lowest of them, and further starts. Each charge's lowest state was then solved again with a free spin and a search for lower electronic states. A charge counts only if it stays at the defect, and its periodic images are removed by this study's own solution of Komsa and Pasquarello's model for layered dielectrics. The single points are only of the charges that HSE06 holds. So small a cell can't show a shallow level. A layer's band edges are calculated apart, in the same functional on a k-mesh, and lined up by the potential at its inner atoms. They are the bulk material's, and lack a thin layer's confinement, though a monolayer's are those of the lone sheet. A crystal's have r²SCAN's shift from spin–orbit coupling, which nothing else has, and a glass's lie in the tails of its bands. No energy has vibrations or temperature.", "known_errors": "Against 10 measured activation energies of H₂'s reaction with dangling bonds and of the H's loss, with zero-point terms, HSE06 was 0.35 eV off on average (16% of their size). That missed our marks, but beat predicting no change between like cases. The others' mean misses were: HISS 0.36 eV (17%), r²SCAN 0.39 eV (18%). At the Si and Ge of a channel, its barriers counted from H₂ in the gas were on average 0.33 eV too low (21%), and its energies to free an H atom 0.48 eV too high (18%). Some of the measured barriers count from H₂ dissolved in the oxide, which could move that first error by 0.1 eV (6%) either way. Those are all in Si, SiGe, SiC or SiO₂, and no other material's, passivant's or step's energy was checked. r²SCAN's anharmonic X–H stretches were on average 2.6% from 12 measured ones, some of them on free surfaces. That failed our check, as it did no better between like cases than predicting no change. Against 10 measured levels of dangling bonds at Si and SiC under SiO₂, HSE06 was 0.58 eV off on average (28% of the gap). That failed our check, as it did no better between like cases than predicting no change. On Si its +1/0 levels were on average 0.31 eV too low (28%), and its 0/−1 levels 0.13 eV too high (12%). On SiC those of a C adatom over a second-layer C, which may not be the measured centre, were 2.01 eV too high (62%). Against 46 measured levels of main-group defects in bulk crystals, placed in the middle of such stacks' channels, HSE06 gave a value for 43, and was 0.13 eV off on average (7% of the gap). That missed our marks, but beat predicting no change between like cases. Against 24 measured levels of transition metals placed likewise, HSE06 was 0.18 eV off on average (13% of the gap). That passed our check. Against 9 measured levels in insulators, which are less surely assigned, HSE06 gave a value for 7, and was 0.54 eV off on average (8% of the insulator's calculated gap), mostly too low. That missed our marks, but beat predicting no change between like cases. Against 36 measured valence offsets at insulators, HSE06 was 0.73 eV off on average (36% of their size), mostly too low. That missed our marks, but beat predicting no change between like cases. HSE06's isotropic hyperfine couplings were a median of 22% from 9 measured ones. That missed our marks, but beat predicting no change between like cases. This stack's HSE06 barrier for holes from MoS₂ into amorphous SiO₂, as a mean over its interfaces, is 1.17 eV (30%) under one laboratory's measurement. A 4×4 k-mesh moved r²SCAN's formation energies of seven defects by up to 0.03 eV (about 1%) in a stack on Si that is 12 Å wide, and a Si vacancy's by 0.18 eV (about 5%) in one of 11 Å. The search for forms had one round unless the method says two, and it can miss a lower one, above all in a glass. After one round, a harder search put some charge over 0.1 eV lower in r²SCAN in 18 of 70 random defects, by 0.55 eV on average (19% of those formation energies) and up to 1.3. After two, a third round did so in 8 of 50 others, by 0.47 eV on average (23% of those formation energies) and up to 1.0. A state with fewer than two unpaired electrons had our DFT code's light search for lower electronic states, and its standard one lowered none of 180 such states. In 139 defects, VASP's r²SCAN levels on the same structures differed by 0.02 eV on average (0.8% of the first layer's HSE06 gap). In 73 cases drawn at random, a wider search from another seed found a passivated form over 0.1 eV lower in r²SCAN for 21, by up to 3.44 eV (74% of its binding energy). In 69 cases, VASP's r²SCAN binding energy on the same structures differed by 0.03 eV on average (0.5%).", "notes": ["At a level outside the gap of monolayer MoS₂, one of the two charges would in time give its carrier to those bands. It stays at the defect here, since this thin cell's gap is wider or its own atoms hold it.", "Bare: In HSE06's charge +2 and +1 the whole sheet has slid along the film, as only so small a cell allows. That is in its energy.", "Bare: The defect may have further levels in its own layer's wider gap, since a charge whose orbital lies in the bands of monolayer MoS₂ can't be kept on it here.", "With the passivant: The starts as sulfite, in charge +6, lay too high to count or didn't keep that charge at the defect, in HSE06 too.", "With the passivant: The defect may have further levels in its own layer's wider gap, since a charge whose orbital lies in the bands of monolayer MoS₂ can't be kept on it here.", "With the passivant: In charge +2 it lies 0.5 Å into the amorphous SiO₂ from interface 1, monolayer MoS₂ under amorphous SiO₂.", "Bare: In HSE06's charge +2 and +1 the atoms that have moved or rebonded reach nearly or right across the cell, so that form may need its own periodic images. "], "conventions": "Edges, levels and orbitals count from each functional's own valence edge of monolayer MoS₂, where that layer comes nearest to the bare defect. A built-in field makes that edge vary with depth, which moves any energy that changes the charge. A binding energy is what it takes to remove the passivant, and a reaction energy is negative where passivation gives energy off. A solid element has its r²SCAN structure, a dense k-mesh, and no spin unless it's Cr, Mn, Fe, Co or Ni. An energy at an edge or at mid-gap has the Fermi level there in monolayer MoS₂, and each defect in its lowest held charge. Atoms keep their numbers in the clean stack, added ones follow those, and z runs across the layers. Each near atom is at its periodic image nearest the defect, so a bond may cross the cell's edge. An IAO charge is an atom's charge in our DFT code's intrinsic atomic orbitals.", "band_edges_eV": {"HSE06": {"monolayer MoS₂": {"valence": 0.0, "conduction": 2.12}, "amorphous SiO₂": {"valence": -2.71, "conduction": 4.76}}, "HISS": {"monolayer MoS₂": {"valence": 0.0, "conduction": 2.14}, "amorphous SiO₂": {"valence": -3.34, "conduction": 5.21}}, "TASK": {"monolayer MoS₂": {"valence": 0.0, "conduction": 1.76}, "amorphous SiO₂": {"valence": -2.32, "conduction": 6.17}}, "r²SCAN": {"monolayer MoS₂": {"valence": 0.0, "conduction": 1.73}, "amorphous SiO₂": {"valence": -2.07, "conduction": 4.17}}}, "binding_energy_eV": {"against a free S atom": {"with both in charge +2": {"HSE06": 3.58, "HISS": 3.34, "r²SCAN": 3.57}, "with both in charge +1": {"HSE06": 4.3, "HISS": 3.85, "r²SCAN": 4.2}, "with both in charge 0": {"HSE06": 5.79, "HISS": 5.41, "r²SCAN": 5.72}, "at the valence edge": {"HSE06": 4.75, "HISS": 4.66, "r²SCAN": 5.23}, "at mid-gap": {"HSE06": 5.79, "HISS": 5.41, "r²SCAN": 5.72}, "at the conduction edge": {"HSE06": 5.79, "HISS": 5.41, "r²SCAN": 5.72}}}, "reaction_energy_at_mid-gap_eV": {"exchanging atoms with orthorhombic S₈": {"HSE06": -2.72, "HISS": -2.72, "r²SCAN": -2.65}, "from H₂S, giving off H₂": {"HSE06": -2.51, "HISS": -2.22, "r²SCAN": -2.47}}, "effect on the gap of monolayer MoS₂": {"bare, it has a deep level in the gap; with the passivant, it is neutral across the gap": ["HSE06", "HISS", "r²SCAN"], "bare, it is neutral across the gap; with the passivant, it is neutral across the gap": ["TASK"]}, "lowest_held_charges_as_the_Fermi_level_rises_through_that_gap": {"bare": {"HSE06": ["+2", "0"], "HISS": ["+2", "0"], "TASK": ["0"], "r²SCAN": ["+2", "0"]}, "passivated": {"HSE06": ["0"], "HISS": ["0"], "TASK": ["0"], "r²SCAN": ["0"]}}, "charge_transition_levels_eV": {"bare": {"+2/+1, which are never the lowest together in HSE06": {"TASK": 0.14}, "+2/0": {"HSE06": 0.52, "HISS": 0.37, "TASK": -0.46, "r²SCAN": 0.24}, "+1/0, which are never the lowest together in HSE06": {"HSE06": -0.38, "HISS": -0.43, "TASK": -1.06, "r²SCAN": -0.51}}, "passivated": {"+2/0": {"HSE06": -0.59, "TASK": -1.19, "r²SCAN": -0.83}, "+1/0, which are never the lowest together in HSE06": {"HSE06": -1.88, "HISS": -1.99, "TASK": -2.64, "r²SCAN": -2.02}}}, "agreement_of_the_functionals": {"spread_of_the_binding_energy_at_mid-gap": "0.38 eV, or 7% of HSE06's binding energy", "all_give_the_reaction_with_the_elements_one_sign": true}, "bare_at_mid-gap_in_HSE06": [{"charge": "0", "net_spin_moment_mu_B": 0, "atoms": [{"atom": "Si71", "bonds_angstrom": {"O106": 1.618, "O136": 1.647, "O141": 1.662, "Si75": 2.351}, "bond_angles_degrees": [88.2, 101.2, 107.3, 107.8, 109.9, 138.2], "iao_charge": 1.36, "iao_charge_in_the_clean_stack": 1.83}, {"atom": "Si75", "bonds_angstrom": {"O163": 1.615, "O124": 1.634, "O98": 1.657, "Si71": 2.351}, "bond_angles_degrees": [86.6, 104.9, 109.0, 110.0, 112.7, 129.0], "iao_charge": 1.38, "iao_charge_in_the_clean_stack": 1.81}], "distances_across_the_defect_angstrom": {"Si71–Si75": 2.35}, "new_bonds_angstrom": {"Si71–Si75": 2.35}, "largest_move_of_a_host_atom_angstrom": {"within 5 Å": 0.74, "beyond": 0.21}, "localised_orbitals": [{"eV": -1.65, "spin": "both", "filling": 1.0, "share_on_the_near_atoms": 0.7, "largest_shares": {"Si71": 0.17, "Si75": 0.17, "O141": 0.08, "O136": 0.07}}], "included_correction_for_periodic_images_eV": 0.0}], "passivated_in_HSE06": [{"charge": "+2", "net_spin_moment_mu_B": 0, "atoms": [{"atom": "S184", "bonds_angstrom": {"S4": 2.058, "Si75": 2.186}, "bond_angles_degrees": [108.6], "iao_charge": -0.21}], "new_bonds_angstrom": {"S4–S184": 2.06, "Si71–O112": 1.81, "Si75–S184": 2.19}, "largest_move_of_a_host_atom_angstrom": {"within 5 Å": 1.46, "beyond": 0.8}, "localised_orbitals": [{"eV": 1.3, "spin": "both", "filling": 0.0, "share_on_the_near_atoms": 0.54, "largest_shares": {"S184": 0.2, "S4": 0.14, "Mo12": 0.1, "Mo41": 0.07}}], "included_correction_for_periodic_images_eV": 0.42}, {"charge": "+1", "net_spin_moment_mu_B": 1, "atoms": [{"atom": "S184", "bonds_angstrom": {"Si75": 2.092}, "iao_charge": -0.38}], "new_bonds_angstrom": {"Si71–O112": 1.84, "Si75–S184": 2.09}, "largest_move_of_a_host_atom_angstrom": {"within 5 Å": 1.38}, "hirshfeld_spins": {"S184": 0.58, "S4": 0.14}, "hyperfine_couplings_MHz": [{"atom": "S4", "isotope": "S-33", "isotropic": 202.0, "principal_values": [187.8, 190.5, 227.7]}, {"atom": "S184", "isotope": "S-33", "isotropic": 35.4, "principal_values": [-29.8, -28.8, 164.7]}, {"atom": "Si75", "isotope": "Si-29", "isotropic": 20.8, "principal_values": [19.1, 21.3, 21.8]}, {"atom": "Mo12", "isotope": "Mo-95", "isotropic": -15.0, "principal_values": [-20.5, -14.8, -9.6]}], "localised_orbitals": [{"eV": -2.65, "spin": "down", "filling": 1.0, "share_on_the_near_atoms": 0.44, "largest_shares": {"S184": 0.21, "S5": 0.07, "O163": 0.05, "S4": 0.05}}, {"eV": 1.3, "spin": "down", "filling": 0.0, "share_on_the_near_atoms": 0.73, "largest_shares": {"S184": 0.48, "S4": 0.12}}], "included_correction_for_periodic_images_eV": 0.05}, {"charge": "0", "net_spin_moment_mu_B": 0, "atoms": [{"atom": "S184", "bonds_angstrom": {"Si71": 2.107, "Si75": 2.141}, "bond_angles_degrees": [95.2], "iao_charge": -0.48}], "new_bonds_angstrom": {"Si71–S184": 2.11, "Si75–S184": 2.14}, "largest_move_of_a_host_atom_angstrom": {"beyond": 0.34}, "localised_orbitals": [{"eV": -1.36, "spin": "both", "filling": 1.0, "share_on_the_near_atoms": 0.49}], "included_correction_for_periodic_images_eV": 0.0, "near_atoms_angstrom": {"S184": [0.0, 0.0, 0.0], "Si71": [0.85, -0.44, 1.88], "Si75": [-2.03, -0.19], "O106": [2.43, -0.63, 1.69], "O124": [-2.74, 1.23, 0.4], "O141": [0.18, -1.85, 2.4], "O98": [-2.02, -0.5, 2.26], "O136": [0.49, 0.7, 2.99], "O163": [-2.89, -1.28, -0.15], "S4": [-1.52, 0.12, -2.9], "S10": [1.68, 0.13, -2.9], "H178": [-2.79, -2.23, -0.03], "O156": [-1.49, 2.39, 2.39], "Si53": [-1.28, -1.68, 3.09], "S2": [0.08, -2.61, -2.88], "Si60": [-2.71, 2.55, 1.34], "Si56": [-0.22, 2.11, 3.34]}}], "charges_tried_and_not_held_with_the_passivant": {"HSE06": {"+6": "a hole lay in the stack's own filled states, wholly or in part"}, "r²SCAN": {"+6": "a hole lay in the stack's own filled states, wholly or in part", "+4": "a hole lay in the stack's own filled states, wholly or in part", "+3": "a hole lay in the stack's own filled states, wholly or in part"}}, "run_times": ["r²SCAN relaxation in our DFT code, 20 runs (182 to 183 atoms): 63 to 1,428 s each on 16 vCPUs (AMD EPYC, AMD EPYC 9755, AMD EPYC 9R45, Intel Xeon).", "search of the defect's forms with the learned potential PET-MAD, 4 runs (182 to 183 atoms): 219 to 237 s each on 16 vCPUs (AMD EPYC).", "r²SCAN single point with a search for lower states in our DFT code, 4 runs (182 to 183 atoms): 199 to 427 s each on 16 vCPUs (AMD EPYC, Intel Xeon).", "r²SCAN rough single points on the proposed forms in our DFT code, 7 runs (182 to 183 atoms): 19 to 116 s each on 16 vCPUs (AMD EPYC, AMD EPYC 9755, Intel Xeon).", "relaxations with a learned potential, and not DFT, 8 runs (182 to 183 atoms): 6 to 15 s each on one shared H100.", "HSE06 relaxation in our DFT code, 4 runs (182 to 183 atoms): 453 to 2,101 s each on 16 vCPUs (AMD EPYC, AMD EPYC 9755, Intel Xeon).", "HSE06 single point with a search for lower states in our DFT code, 4 runs (182 to 183 atoms): 909 to 1,366 s each on 16 vCPUs (AMD EPYC, Intel Xeon).", "r²SCAN relaxation in our DFT code, 24 runs (183 atoms): 12 to 50 s each on one H100.", "r²SCAN single point with a search for lower states in our DFT code, 3 runs (183 atoms): 12 to 20 s each on one H100.", "HSE06 relaxation in our DFT code, 6 runs (183 atoms): 20 to 54 s each on one H100.", "HSE06 single point with a search for lower states in our DFT code, 3 runs (183 atoms): 32 to 36 s each on one H100.", "HISS single point with a search for lower states in our DFT code, 4 runs (182 to 183 atoms): 1,029 to 2,107 s each on 16 vCPUs (AMD EPYC, Intel Xeon).", "TASK single point with a search for lower states in our DFT code, 4 runs (182 to 183 atoms): 193 to 707 s each on 16 vCPUs (AMD EPYC, Intel Xeon).", "HISS single point with a search for lower states in our DFT code, 3 runs (183 atoms): 56 to 66 s each on one H100.", "TASK single point with a search for lower states in our DFT code, 3 runs (183 atoms): 11 to 24 s each on one H100."]}